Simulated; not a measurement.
{"material": "Two layers of SnSe₂, parallel", "series": ["One layer on SnSe₂, parallel, on a common lattice: the upper layer changes", "SnSe₂ on one layer, parallel, on a common lattice: the lower layer changes", "Bilayers of one compound, octahedral (T), with a centre of inversion: the compound changes"], "method": "Plane-wave PAW DFT in VASP, with static nuclei and a dipole correction, for a free-standing stack. It's relaxed in r²SCAN+rVV10 at 380 eV and 12×12 k-points, and again in each of rev-vdW-DF2, optB86b-vdW and LDA, on that method's own lattice. The lattice is the lone layer's. HSE06-D3(BJ) gives single points on the r²SCAN+rVV10 structures, at 350 eV and 9×9 k-points. Levels are generalised Kohn–Sham ones, on the mesh and the lines of symmetry, or for HSE06 on its mesh and at the main method's edges and valleys. Spin–orbit coupling is left out unless it's named, and starts with spin were tried in r²SCAN+rVV10. Each layer's type of structure is assumed, and it may never have been made in that form. The whole upper layer is shifted along the cell's long diagonal, and at each shift only its mean place in the plane is held. Each stacking keeps its symmetry, which in the hollows is threefold. Barriers and stresses are read from a Fourier series through those energies and slopes. Real bilayers switch by moving their walls, so the barrier gives no coercive field. The FFT grids are set by hand, so that compared runs share them, and VASP warns wherever one is under its accurate size.", "definitions": "In the eclipsed stacking the facing anions lie over each other, and the hollow ones are a third and two thirds of the cell's long diagonal from it. A stacking's letters are its planes' sites from the bottom, with capitals for the anions and a space between layers. Two layers are parallel if the sites run the same way from the first plane of each to its second. The binding energy is against the layers alone on the same lattice, per area of one interface, and a spacing is between the facing planes of atoms.", "known_errors": ["Against measurements, r²SCAN+rVV10's mean absolute error, as a share of their mean, is 16% for the steps of BN's and four dichalcogenides' parallel stacks of 2 to 6 layers (chiefly Wang et al., arXiv:2108.07659, and Cao et al., arXiv:2407.20303; 14 values, mostly too low; 18% in changes between like cases, with 13 of 16 the right way; mark met); 2.8% for a BN bilayer's steps up to 1.7 GPa (arXiv:2609.30491; 5 values, mostly too high; 13% in changes between like cases, with 10 of 10 the right way; mark met); 6% for the splittings at K between the layers of WSe₂ (2 values; 36% in changes between like cases, with 1 of 1 the right way; mark met); 7% for bilayers' shear modes (10 values, mostly too low; 29% in changes between like cases, with 4 of 4 the right way; mark met); 6% for their breathing modes (7 values, mostly too low; 48% in changes between like cases, with 5 of 5 the right way; mark met); 51% for a shear wall's width in WS₂ (Weston et al., arXiv:1911.12664, who don't define it; 1 value, too high; mark missed); 0.3% for hexagonal layers' lattice constants, against their bulk crystals' (11 values, mostly too high; 2.2% in changes between like cases, with 53 of 53 the right way; mark met); 1.6% for the distances between layers' middles, against their bulk crystals' (13 values, mostly too high; 3.4% in changes between like cases, with 67 of 67 the right way; mark met). The marks are our own, and were set beforehand.", "Barriers and binding energies weren't checked against measurements. In an early sample of these bilayers, the bridge's energy differs from the RPA's by 6% (40 cases, and 30% at worst) in r²SCAN+rVV10, and by 77% (40 cases, mostly above, and 124% at worst) in HSE06-D3(BJ). Neither the RPA nor HSE06-D3(BJ) has its own spacings, on which that energy depends steeply.", "The LDA has no long-range dispersion. Its binding energies in an early sample of bilayers differ from r²SCAN+rVV10's by 34% (144 cases, mostly below, and 50% at worst).", "In an early sample, Quantum ESPRESSO differs from VASP by 7% (47 cases, mostly below, and at worst −9.9 against +1.9 mV) in the step, and 11% (56 cases, mostly below, and 18% at worst) in the bridge's energy. Each such percentage is the sum of the differences' sizes over the sum of the values'. A later case can differ by more than the sample's worst.", "A Janus layer's own step differs between the codes through Quantum ESPRESSO's potentials, which were made for PBE. In one MoSSe layer its step is 11% under VASP's with PseudoDojo's and 5% over with SG15's, while harder potentials move VASP's by under 2%.", "Band edges and gaps weren't checked against measurements. These methods' gaps, HSE06's included, are usually under a free layer's quasiparticle gap."], "layers_from_the_bottom": [{"layer": "SnSe₂", "structure": "octahedral (T)", "r²SCAN+rVV10": {"own_lattice_constant_A": 3.816, "strain_percent": 0.0, "size_of_its_own_step_V": 0.0}}], "symmetry": "The pair has a centre of inversion at every shift, so no stacking has a dipole, and it isn't a sliding ferroelectric.", "lattice_constant_A": {"r²SCAN+rVV10": 3.816, "rev-vdW-DF2": 3.838, "optB86b-vdW": 3.831, "LDA": 3.771}, "binding_energy_in_the_lower_hollow_meV_per_A2": {"r²SCAN+rVV10": 16.28, "LDA": 13.83}, "stackings": {"first hollow": {"sites": "AbC AbC", "spacing_A": {"r²SCAN+rVV10": 3.104, "rev-vdW-DF2": 2.887, "optB86b-vdW": 2.906, "LDA": 2.708}, "upward_force_left_on_the_upper_layer_eV_per_A_per_cell": {"HSE06-D3(BJ)": -0.111}, "shear_mode_of_rigid_layers_per_cm": {"r²SCAN+rVV10": 16.4, "optB86b-vdW": 18.9, "LDA": 22.1}, "breathing_mode_of_rigid_layers_per_cm": {"r²SCAN+rVV10": 25.8, "rev-vdW-DF2": 26.3, "optB86b-vdW": 26.2, "LDA": 29.2}, "gap_eV": {"r²SCAN+rVV10": 0.986, "rev-vdW-DF2": 0.545, "rev-vdW-DF2 with spin–orbit coupling": 0.513, "optB86b-vdW": 0.56, "LDA": 0.524, "HSE06": 1.35}, "valence_and_conduction_edges_against_the_vacuum_above_eV": {"r²SCAN+rVV10": [-6.298, -5.312], "rev-vdW-DF2": [-6.102, -5.557], "rev-vdW-DF2 with spin–orbit coupling": [-6.053, -5.54], "optB86b-vdW": [-6.056, -5.496], "LDA": [-6.038, -5.514], "HSE06": [-6.495, -5.145]}, "their_places": {"r²SCAN+rVV10": ["0.29 of the way from Γ to M, with 50% and 50% on the layers from the bottom", "M, with 50% and 50% on the layers from the bottom"], "rev-vdW-DF2 with spin–orbit coupling": ["Γ, with 50% and 50% on the layers from the bottom", "M, with 50% and 50% on the layers from the bottom"], "HSE06": ["0.29 of the way from Γ to M, with 50% and 50% on the layers from the bottom", "M, with 50% and 50% on the layers from the bottom"]}}, "second hollow": {"sites": "AbC BcA", "energy_over_the_first_hollow_meV_per_cell": {"r²SCAN+rVV10": 18.59, "LDA": 50.35, "HSE06-D3(BJ)": 31.36}, "spacing_A": {"r²SCAN+rVV10": 3.231, "rev-vdW-DF2": 3.12, "optB86b-vdW": 3.124, "LDA": 2.978}, "upward_force_left_on_the_upper_layer_eV_per_A_per_cell": {"HSE06-D3(BJ)": -0.1}, "shear_mode_of_rigid_layers_per_cm": {"r²SCAN+rVV10": 12.5, "optB86b-vdW": 12.0, "LDA": 12.3}, "breathing_mode_of_rigid_layers_per_cm": {"r²SCAN+rVV10": 25.3, "rev-vdW-DF2": 25.2, "optB86b-vdW": 25.4, "LDA": 26.2}, "gap_eV": {"r²SCAN+rVV10": 0.844, "optB86b-vdW": 0.419, "LDA": 0.33, "HSE06": 1.212}, "valence_and_conduction_edges_against_the_vacuum_above_eV": {"r²SCAN+rVV10": [-6.305, -5.461], "optB86b-vdW": [-6.069, -5.65], "LDA": [-6.063, -5.733], "HSE06": [-6.503, -5.291]}, "their_places": {"r²SCAN+rVV10": ["0.29 of the way from Γ to M, with 50% and 50% on the layers from the bottom", "M, with 50% and 50% on the layers from the bottom"], "rev-vdW-DF2 with spin–orbit coupling": ["Γ, with 50% and 50% on the layers from the bottom", "M, with 50% and 50% on the layers from the bottom"], "HSE06": ["0.29 of the way from Γ to M, with 50% and 50% on the layers from the bottom", "M, with 50% and 50% on the layers from the bottom"]}}, "bridge": {"sites": "midway between the hollows", "energy_over_the_first_hollow_meV_per_cell": {"r²SCAN+rVV10": 25.37, "LDA": 45.51, "HSE06-D3(BJ)": 42.22}, "spacing_A": {"r²SCAN+rVV10": 3.289, "LDA": 2.972}, "upward_force_left_on_the_upper_layer_eV_per_A_per_cell": {"HSE06-D3(BJ)": -0.099}}, "eclipsed": {"sites": "AbC CaB", "energy_over_the_first_hollow_meV_per_cell": {"r²SCAN+rVV10": 84.91, "LDA": 106.12, "HSE06-D3(BJ)": 142.48}, "spacing_A": {"r²SCAN+rVV10": 3.868, "rev-vdW-DF2": 3.74, "optB86b-vdW": 3.74, "LDA": 3.65}, "upward_force_left_on_the_upper_layer_eV_per_A_per_cell": {"HSE06-D3(BJ)": -0.079}}}, "sliding_between_the_hollows": {"methods_agree_on_the_lower_hollow": "yes", "barrier_from_the_lower_hollow_meV_per_cell": {"r²SCAN+rVV10": 26.77, "LDA": 53.97}, "barrier_from_the_lower_hollow_meV_per_A2": {"r²SCAN+rVV10": 2.123, "LDA": 4.382}, "barrier_from_the_higher_hollow_meV_per_cell": {"r²SCAN+rVV10": 8.18, "LDA": 3.62}, "largest_shear_stress_out_of_the_lower_hollow_MPa": {"r²SCAN+rVV10": 412.0, "LDA": 734.0}}, "r²SCAN+rVV10_along_the_long_diagonal": {"shift_from_the_eclipsed_stacking_A": [0.0, 1.101, 2.203, 2.754, 3.304, 3.855, 4.406, 5.507], "energy_meV_per_cell": [84.91, 55.76, 0.0, 12.17, 25.37, 24.75, 18.59, 59.32], "spacing_A": [3.868, 3.56, 3.104, 3.189, 3.289, 3.282, 3.231, 3.598]}, "r²SCAN+rVV10_structure_in_the_first_hollow": {"cell_A": [[3.3045, -1.9078, 0.0], [3.3045, 1.9078, 0.0], [0.0, 0.0, 24.0]], "fractional_positions": {"Se": "0.0000 0.0000 0.3036; 0.6667 0.6667 0.4353; 0.0000 0.0000 0.5647; 0.6667 0.6667 0.6964", "Sn": "0.3333 0.3333 0.3694; 0.3333 0.3333 0.6306"}}, "run_times": ["r²SCAN+rVV10 relaxation in VASP, 6 runs (3 to 6 atoms): 65 to 264 s each on 8 vCPUs (AMD EPYC, Intel Xeon).", "r²SCAN+rVV10 relaxation in VASP, 6 runs (6 atoms): 192 to 476 s each on 16 vCPUs (AMD EPYC, Intel Xeon).", "r²SCAN+rVV10 single point and bands in VASP, 2 runs (6 atoms): 112 to 120 s each on 16 vCPUs (AMD EPYC).", "r²SCAN+rVV10 single points in VASP, 2 runs (6 atoms): 449 to 495 s each on 8 vCPUs (AMD EPYC).", "rev-vdW-DF2 relaxation in VASP, 10 runs (3 to 6 atoms): 23 to 317 s each on 8 vCPUs (AMD EPYC, Intel Xeon).", "rev-vdW-DF2 single point and bands in VASP, 2 runs (6 atoms): 82 to 96 s each on 8 vCPUs (AMD EPYC).", "rev-vdW-DF2 single point and bands with spin–orbit coupling in VASP, 2 runs (6 atoms): 162 to 211 s each on 16 vCPUs (AMD EPYC, Intel Xeon).", "rev-vdW-DF2 single points in VASP, 2 runs (6 atoms): 151 to 300 s each on 8 vCPUs (AMD EPYC).", "optB86b-vdW relaxation in VASP, 10 runs (3 to 6 atoms): 31 to 429 s each on 8 vCPUs (AMD EPYC, Intel Xeon).", "optB86b-vdW single point and bands in VASP, 2 runs (6 atoms): 79 to 115 s each on 8 vCPUs (AMD EPYC).", "optB86b-vdW single points in VASP, 2 runs (6 atoms): 181 to 209 s each on 8 vCPUs (AMD EPYC).", "LDA relaxation in VASP, 10 runs (3 to 6 atoms): 14 to 321 s each on 8 vCPUs (AMD EPYC).", "LDA single point and bands in VASP, 2 runs (6 atoms): 69 to 74 s each on 8 vCPUs (AMD EPYC).", "LDA single points in VASP, 2 runs (6 atoms): 138 to 161 s each on 8 vCPUs (AMD EPYC).", "HSE06-D3(BJ) single point in VASP, 4 runs (6 atoms): 744 to 1,392 s each on 32 vCPUs (AMD EPYC).", "r²SCAN+rVV10 single points with spin in VASP, 2 runs (6 atoms): 317 to 379 s each on 8 vCPUs (Intel Xeon).", "r²SCAN+rVV10 single points of the layers, together and alone, in VASP, 2 runs (6 atoms): 184 to 257 s each on 8 vCPUs (Intel Xeon)."]}